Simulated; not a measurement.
{"material": "A free film of non-polar orthorhombic (Pbcn) ZrO2 with (010) faces, 6 layers of cations thick, at its crystal's own lattice, bare", "series": [], "method": "Plane-wave PAW DFT in VASP 6.6.1, with static nuclei and a 600 eV cutoff, on a neutral periodic film of Zr12O24 with 14 Å of vacuum and a dipole correction. It was cut from the crystal's r²SCAN+rVV10 structure (indexed on a cell of 5.029, 5.615 and 5.183 Å at 90.0°, 90.0° and 90.0°), with a face of 5.029 × 5.183 Å at 90.0°. Energies are on a 2×2 k-mesh that is shifted off Γ. Levels are on a 2×2 one with Γ, which can miss a band's edge, and so are HSE06's energies, as differences from r²SCAN+rVV10's. One-shot HSE06 is HSE06's energy and levels on r²SCAN+rVV10's orbitals, without self-consistency. There is no vibrational energy, substrate or electrode. The learned potential PET-MAD, with an electrostatic term of ours, relaxed 309 arrangements of a face on 2 cuts of the crystal, with the inside held, and then 10 whole films. It also relaxed 3 starts made from the forms that like films take at another thickness or strain, in a smaller cell or in a like compound. This film comes from such a start. With steps from PET-MAD, r²SCAN+rVV10 relaxed 6 structures, and this is the lowest that keeps the phase. The others ended -4.64, -4.64, -4.64, -4.64 and -4.87 eV from it. No larger cell was searched, and no other phase unless this film or a like one fell into it. Every atom was free, with no symmetry. The other functionals' values are single points on that structure and on its crystal's. By our own marks, a film keeps its phase if at most a twentieth of its middle layers' bonds break, as few are new, and as vectors they lie within 0.35 Å of the crystal's on average. A bond that moves by over 1.2 Å counts as broken.", "known_errors": ["r²SCAN+rVV10's bare surface energies, as means over Wulff shapes, against 17 measured on oxides, nearly all by calorimetry on powders: 28% off on average (our mark is 25%), and 7 are too large in size; the changes between them are 79% off (mark 50%), and 37 of 49 go the right way. This missed our marks. The measurements disagree too: monoclinic ZrO2 has 3.45 J/m² by its heat of solution (Radha et al., 2009), and 1.93 by that of adsorbing water (Drazin and Castro, 2015).", "r²SCAN+rVV10's shifts of the outer atoms, against 18 from diffraction on TiO2, Al2O3, MgO and ZnO: 64% off on average (our mark is 40%), and 12 are too large in size; 16 of 18 have the right sign. This missed our marks.", "The crystals' ionisation energies in HSE06, one-shot or self-consistent, against 9 from photoemission on oxides and GaN: 7% off on average (our mark is 10%), and 3 are too large in size; the changes between them are 71% off (mark 50%), and 24 of 27 go the right way. This missed our marks.", "A search with twice the effort, from another seed, found a lower form, by over 0.02 J/m², in 0 of 40 bare films that keep their phase. The largest gain was 0.00 J/m², or 0% of their mean surface energy.", "The records give the forms so found, but a film with no such start may have missed as much.", "In PBEsol, Quantum ESPRESSO's energies for each area differ from VASP's by 1.1% on average, in 82 of our bare films.", "On average over the 319 of our bare ZrO2 films that had both, one-shot HSE06 differs from self-consistent HSE06 by 0.2% in the energy for each area, +0.05 eV (+0.6%) in the ionisation energy and +0.12 eV (+2.4%) in the gap."], "doubts": ["Some of these results are doubtful; see the notes after them."], "thickness_at_the_crystal's_density_nm": 1.68, "r²SCAN+rVV10_phase": "Of the 36 bonds that its middle has as cut, it has broken 0, and it has made 0 new. As vectors they lie 0.09 Å from the crystal's. The coordination there is 5.8. So it keeps its phase. It is only metastable, as another film that was found lies 4.87 eV a cell (406 meV per cation) lower in r²SCAN+rVV10, at the same lattice. Of the 36 bonds that that one's middle has as cut, it has broken 0, and it has made 6 new. As vectors they lie 0.33 Å from the crystal's. The coordination there is 6.4. So it has left its phase, as it was cut. Of the compound's crystals that we calculated, each turned and strained to fit, the nearest to its middle is monoclinic (P2₁/c), with the atoms a root-mean-square 0.25 Å off, and the next is non-polar orthorhombic (Pbcn), at 0.25 Å. That is no close fit.", "energies": {"about": "The film's energy over that of its crystal, for the area of its two faces, so it's their mean.", "excess_energy_J_per_m2": {"r²SCAN+rVV10": 2.829, "r²SCAN": 2.593, "PBEsol": 2.404, "LDA": 2.641, "one-shot HSE06": 2.432, "HSE06": 2.43, "spread_as_percent_of_the_main_value": 15}, "the_compound's_usual_phase": "monoclinic (P2₁/c)", "the_film's_energy_over_that_phase's_crystal_meV_per_cation": {"r²SCAN+rVV10": 909.5, "r²SCAN": 829.1, "PBEsol": 811.4, "LDA": 914.2, "one-shot HSE06": 767.9, "HSE06": 770.9}, "its_own_crystal's_part_of_that_meV_per_cation": {"r²SCAN+rVV10": 142.5, "r²SCAN": 125.9, "PBEsol": 159.5, "LDA": 198.1, "one-shot HSE06": 108.6, "HSE06": 112.1}}, "r²SCAN+rVV10_stress": {"about": "The film's stress beyond its crystal's, as the mean of its two faces. It's positive where a face would shrink, and x is along the cell's first axis.", "excess_stress_N_per_m": {"xx": -0.07, "yy": -5.73, "xy": 0.01}}, "levels_eV": {"the_top's_vacuum_over_the_bottom's": {"r²SCAN+rVV10": 0.0, "r²SCAN": 0.0, "PBEsol": 0.0, "LDA": 0.0, "HSE06": -0.01}, "about_the_edges": "Against the vacuum beside each face. The film's own edges are its last filled and first empty levels, wherever in the film they lie. The crystal's edges are those of the bulk, placed by the mean potential at the middle layers' cations, so they leave out surface states and confinement.", "the_film's_own_edges": {"r²SCAN+rVV10": {"top": {"ionisation_energy": 4.52, "electron_affinity": 1.32}, "bottom": {"ionisation_energy": 4.52, "electron_affinity": 1.32}, "gap": 3.2}, "one-shot HSE06": {"top": {"ionisation_energy": 5.32, "electron_affinity": 1.21}, "bottom": {"ionisation_energy": 5.32, "electron_affinity": 1.22}, "gap": 4.1}, "HSE06": {"top": {"ionisation_energy": 5.22, "electron_affinity": 1.24}, "bottom": {"ionisation_energy": 5.22, "electron_affinity": 1.24}, "gap": 3.98}}, "the_crystal's_edges": {"r²SCAN+rVV10": {"top": {"ionisation_energy": 5.16, "electron_affinity": 0.07}, "bottom": {"ionisation_energy": 5.16, "electron_affinity": 0.08}, "gap": 5.08}, "one-shot HSE06": {"top": {"ionisation_energy": 5.91, "electron_affinity": -0.43}, "bottom": {"ionisation_energy": 5.91, "electron_affinity": -0.42}, "gap": 6.34}, "HSE06": {"top": {"ionisation_energy": 5.81, "electron_affinity": -0.43}, "bottom": {"ionisation_energy": 5.82, "electron_affinity": -0.43}, "gap": 6.25}}}, "r²SCAN+rVV10_structure": {"about": "Coordinations are Hoppe's effective ones, with their weighted bond lengths. An anion's charge is Bader's, with its hydrogens'. A face's anions are those down to 1.2 Å under its outer layer of cations.", "space_group_within_0.05_A": "P2_12_12", "its_cut_leaves_two_like_faces": true, "the_crystal": {"coordination": 5.7, "bond_A": 2.096, "bader_charge_e": 2.69, "anions": ["8 O on 3 cations at 2.11 Å, -1.34 e"]}, "layers_of_cations_from_the_top": {"coordination": [5.0, 5.9, 5.8, 5.8, 5.9, 5.0], "bond_A": [2.049, 2.095, 2.096, 2.096, 2.095, 2.049], "bader_charge_e": [2.56, 2.69, 2.69, 2.69, 2.69, 2.56]}, "each_face's_anions_and_any_foreign_ones_inside": {"top": ["2 O on 2 cations at 2.01 Å, -1.27 e", "2 O on 3 cations at 2.05 Å, -1.29 e"], "bottom": ["2 O on 2 cations at 2.01 Å, -1.27 e", "2 O on 3 cations at 2.05 Å, -1.29 e"]}, "cell_A": [[5.029, 0.0, 0.0], [0.0, 5.183, 0.0], [0.0, 0.0, 29.8]], "fractional_positions": {"Zr": "0.9999 0.7497 0.7650; 0.9997 0.2497 0.7096; 0.4996 0.7502 0.6762; 0.5001 0.2502 0.6083; 0.0001 0.7505 0.5833; 0.9998 0.2505 0.5116; 0.4999 0.7507 0.4884; 0.5001 0.2506 0.4168; 0.0001 0.7509 0.3918; 0.9996 0.2509 0.3238; 0.5003 0.7512 0.2904; 0.4993 0.2509 0.2350", "O": "0.7983 0.4274 0.7617; 0.2023 0.0716 0.7615; 0.7669 0.9164 0.7200; 0.2324 0.5831 0.7200; 0.7257 0.4230 0.6638; 0.2735 0.0771 0.6637; 0.7249 0.9249 0.6236; 0.2751 0.5755 0.6236; 0.7731 0.4276 0.5671; 0.2270 0.0734 0.5671; 0.7747 0.9279 0.5285; 0.2249 0.5733 0.5284; 0.7250 0.4280 0.4716; 0.2749 0.0734 0.4716; 0.7271 0.9279 0.4330; 0.2733 0.5737 0.4329; 0.7751 0.4257 0.3764; 0.2248 0.0763 0.3764; 0.7734 0.9240 0.3364; 0.2258 0.5782 0.3362; 0.7322 0.4176 0.2801; 0.2668 0.0844 0.2800; 0.7030 0.9299 0.2385; 0.2993 0.5742 0.2381"}}, "notes_on_the_results": {"doubts": ["ZrO2's free Pbcn crystal isn't quite a minimum in r²SCAN+rVV10. ", "Any faces with which it leaves its phase are passed over, so its faces needn't be those that it has at other thicknesses.", "Like films are cut between two layers of cations, but on that cut this one leaves its phase. It keeps it only when cut through a rumpled layer, as here, which costs over 1 J/m² more. So its energy and stress don't stand for this face, and each of its layers joins halves of two.", "No barrier towards the lower film was calculated, so this one may only rest on a shoulder on the way there."]}, "run_times": ["a crystal's r²SCAN+rVV10 relaxation in VASP, with steps from PET-MAD, 10 runs (12 to 24 atoms): 274 to 1,537 s each on 16 vCPUs (AMD EPYC, Intel Xeon).", "a search of the faces with the learned potential PET-MAD, 2 runs (36 atoms): 171 to 483 s each on 16 vCPUs (Intel Xeon).", "a film's r²SCAN+rVV10 relaxation in VASP, with steps from PET-MAD, 9 runs (36 atoms): 698 to 2,263 s each on 16 vCPUs (AMD EPYC, Intel Xeon).", "relaxations with the learned potential PET-MAD, 2 runs (36 atoms): 48 to 55 s each on 8 vCPUs (AMD EPYC, Intel Xeon).", "a film's single points in VASP, in r²SCAN+rVV10, r²SCAN, PBEsol and the LDA, with Bader's charges by critic2 (36 atoms): 441 s on 16 vCPUs (Intel Xeon).", "a film's one-shot HSE06 single point in VASP, after one in r²SCAN+rVV10 (36 atoms): 395 s on 16 vCPUs (AMD EPYC).", "a film's HSE06 single point in VASP, after one in r²SCAN+rVV10 (36 atoms): 1,904 s on 32 vCPUs (AMD EPYC).", "a crystal's single points in VASP, in r²SCAN+rVV10, r²SCAN, PBEsol and the LDA, with Bader's charges by critic2 (12 atoms): 255 s on 8 vCPUs (AMD EPYC).", "a crystal's one-shot HSE06 single point in VASP, after one in r²SCAN+rVV10, 3 runs (12 atoms): 153 to 199 s each on 8 vCPUs (AMD EPYC).", "a crystal's HSE06 single point in VASP, after one in r²SCAN+rVV10 (12 atoms): 517 s on 16 vCPUs (Intel Xeon).", "a crystal's single points in VASP, in r²SCAN+rVV10, r²SCAN, PBEsol and the LDA, with Bader's charges by critic2, 2 runs (12 atoms): 179 to 256 s each on 16 vCPUs (AMD EPYC).", "a crystal's HSE06 single point in VASP, after one in r²SCAN+rVV10, 2 runs (12 atoms): 838 to 1,148 s each on 32 vCPUs (AMD EPYC).", "a crystal's r²SCAN+rVV10 relaxation in VASP, with steps from PET-MAD, 2 runs (12 atoms): 330 to 446 s each on 8 vCPUs (Intel Xeon)."]}